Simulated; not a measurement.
{"formula": "CaMnTeO6", "space_group": "P312", "property": "surface energy and band edges", "of": {"face": "(1 1 -2 1)", "termination": "half a plane of CaO2, with 2 O at 0.18 Å beneath it as cut"}, "method": {"name": "r²SCAN+U (U = 1.7 eV on Mn) on a slab, with HSE06 for the band edges that are marked so", "program": "dft"}, "notes": ["The cut leaves half of one plane on each side, and a face that ends in a whole plane can have very different values.", "The cut breaks 8.1 Ca–O (2.38 Å), 6.1 Mn–O (1.91 Å) and 6.1 Te–O (1.93 Å) bonds per nm², for the two new faces together.", "With a U, the d or f electrons at a face may have several states, and no other was sought.", "The slab is bare and stoichiometric. A learned potential (PET-OMat) chose its cut and starting positions, from which r²SCAN+U relaxed it, with its middle held.", "The values leave out spin–orbit coupling.", "The remaining notes are on the crystal's structure and ground state.", "In our tests on oxides, the gap in r²SCAN with a U missed measured ones by 0.5 eV on average, and was about as often too wide as too narrow.", "r²SCAN+U can choose the wrong magnetic order, or give one to a crystal that really has none."], "caution": "Some of these results are doubtful; see the notes after them.", "structure": {"cell": {"a": 5.051, "c": 5.057}, "sites": [["Ca", "1a", 0, 0, 0], ["Mn", "1d", "1/3", "2/3", 0.5], ["Te", "1f", "2/3", "1/3", 0.5], ["O", "6l", 0.0031, 0.3732, 0.7099]], "relaxed_in": "r²SCAN+U (U = 1.7 eV on Mn)", "starting_structure": "a calculated one, made by putting other elements into a structure from the Materials Project or the Crystallography Open Database and relaxing it with the learned potential PET-OMat", "slab": {"atoms": 180, "thickness_A": 22.6, "surface_cell": {"a": 8.75, "b": 11.3, "gamma": 90.0}}}, "values": {"surface_energy_J_per_m2": null, "ionisation_energy_eV": null, "electron_affinity_eV": null}, "ground_state": {"method": "r²SCAN+U", "program": "dft", "energy_above_hull_meV_per_atom": 0, "magnetic_order": "antiferromagnetic"}, "notes_on_the_results": {"notes": ["The slab, or the cell that it's set against, may not have kept the crystal's state of spins and orbitals, since the slab has under a quarter of that cell's gap. So its figures are unreliable, and none is given as a value."], "on_the_method": {"known_error": "None applies, since it gives no value."}}, "run_times": {"this_property": ["The learned potential PET-OMat, first guess at the structure, which DFT may not use (36 atoms): 11 s on 4 vCPUs (AMD EPYC).", "The learned potential PET-OMat, screening and relaxations of candidate slabs, 7 runs: from 8 s (at most 96 atoms) to 7.4 min (at most 200 atoms, 6 faces) on 16 vCPUs (AMD EPYC), summing to 22 min.", "r²SCAN+U single point, 15 runs (spin-polarised): from 22 s (36 atoms, 24 k-points) to 11 min (108 atoms, 32 k-points, cell with vacuum) on 16 vCPUs (AMD EPYC), summing to 58 min.", "r²SCAN+U single point, 2 runs (180 atoms, 32 k-points, spin-polarised, cell with vacuum): 13 to 19 min each on 32 vCPUs (AMD EPYC).", "r²SCAN+U single point, 4 runs (spin-polarised): from 19 s (36 atoms, 36 k-points) to 5.7 min (36 atoms, 480 k-points) on 16 vCPUs (AMD EPYC), summing to 12 min.", "r²SCAN+U single point (108 atoms, 6 k-points, spin-polarised, cell with vacuum): 6 s on one H100 GPU.", "r²SCAN+U single point (36 atoms, 30 k-points, spin-polarised): 77 s on 4 vCPUs (Intel Xeon 6975P-C).", "r²SCAN+U relaxation in a fixed cell, 2 runs (108 atoms, 4 k-points, spin-polarised, cell with vacuum): 1.9 min (6 steps) and 1.9 min (5 steps) on 16 vCPUs (AMD EPYC).", "r²SCAN+U relaxation in a fixed cell, 6 runs (spin-polarised, cell with vacuum): from 2.3 min (144 atoms, 4 k-points, 3 steps) to 30 min (108 atoms, 18 k-points, 13 steps) on 16 vCPUs (AMD EPYC), summing to 57 min.", "r²SCAN+U relaxation in a fixed cell (180 atoms, 18 k-points, spin-polarised, cell with vacuum, 7 steps): 19 min on 32 vCPUs (AMD EPYC).", "r²SCAN+U single point with band energies, 4 runs (spin-polarised): from 13 s (36 atoms, 16 k-points, bands at 1 k-point) to 16 min (180 atoms, 12 k-points, bands at 14 k-points, cell with vacuum) on 16 vCPUs (AMD EPYC), summing to 38 min.", "r²SCAN+U single point with band energies (180 atoms, 32 k-points, bands at 17 k-points, spin-polarised, cell with vacuum): 24 min on 32 vCPUs (AMD EPYC).", "HSE06 single point with band energies (36 atoms, 16 k-points, bands at 2 k-points, spin-polarised): 1.9 min on 16 vCPUs (AMD EPYC).", "HSE06 single point, 4 runs (108 atoms, spin-polarised, cell with vacuum): from 10 min (4 k-points) to 28 min (6 k-points) on 16 vCPUs (AMD EPYC), summing to 60 min.", "Together these used 108 vCPU-hours and 6 s of an H100.", "These runs were for 5 cuts of its faces together."]}}